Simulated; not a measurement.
{"formula": "Ca3Pd7B2", "space_group": "R-3m", "property": "optical response and colour of a metal", "method": {"name": "r²SCAN", "program": "dft", "known_error": "In our tests on 21 metals, its reflectance near 633 nm missed the measured one by 4 percentage points in the median, but by 19 to 28 in copper, TiN and AuAl₂, and in an earlier test by 38 in VN."}, "notes": ["The spectrum is that of independent particles, without local fields or spin–orbit coupling. The free electrons' damping isn't calculated, but taken as 0.1 eV. The transitions between bands are smeared by 0.1 eV, and their lifetimes, which would smooth peaks and dips, are left out.", "A reflectance is a flat surface's at normal incidence, and the colour is that of its mirror reflection in daylight. They and ε are means over polarisations. The film is free-standing and has that mean ε, and the sunlight is AM1.5G. The sphere is far smaller than the wavelength, and a value for a range is a mean over photon energy.", "The lowest plasmon is taken as the first energy at which ε₁ rises through zero with an ε₂ under 2, or under 5 if that zero is sharp. The strongest peak of energy loss can lie far higher. Over 8 eV ε₁ often grazes zero, so the plasmon can be many eV wide, and another zero could have counted. Its energy hasn't been tested against measurement."], "structure": {"cell": {"a": 5.502, "c": 22.732}, "sites": [["Ca", "3a", 0, 0, 0], ["Ca", "6c", 0, 0, 0.1447], ["Pd", "3b", 0, 0, 0.5], ["Pd", "18h", 0.166, 0.834, 0.3977], ["B", "6c", 0, 0, 0.3321]], "relaxed_in": "r²SCAN", "starting_structure": "a calculated one, made by putting other elements into a structure from the Materials Project or the Crystallography Open Database and relaxing it with the learned potential PET-OMat"}, "values": {"unscreened_plasma_energy_of_free_electrons_eV": 3.05, "least_unscreened_plasma_energy_over_polarisations_eV": 2.46, "polarisation_of_plasmon_and_onset": "along c", "lowest_plasmon_eV": 9.31, "interband_onset_eV": null, "reflectance_percent": {"450 nm": 51, "550 nm": 58, "633 nm": 58, "650 nm": 59}, "permittivity_at_633_nm": {"ε1": -3.9, "ε2": 18}, "interband_ε2": {"0.5 eV": 50, "0.75 eV": 48, "1 eV": 49, "1.25 eV": 34, "1.5 eV": 23, "2 eV": 18, "3 eV": 8.3, "5 eV": 5.5}, "plasmonic_quality_−ε1/ε2_at_633_nm": 0.22, "colour_CIELAB": {"L*": 80, "a*": -2, "b*": 6, "C*": 7}, "sunlight_absorbed_by_an_opaque_piece_percent": 40, "daylight_through_a_10_nm_film_percent": 28, "width_of_hyperbolic_range_eV": 0.0, "absorption_of_a_small_sphere_in_water_um2_per_um3": {"400 to 700 nm": 22, "700 to 1350 nm": 5.0}, "mean_interband_ε2_from_800_to_2500_nm": 41}, "ground_state": {"method": "r²SCAN", "program": "dft", "energy_above_hull_meV_per_atom": 22, "magnetic_order": "none"}, "notes_on_the_results": {"notes": ["The free electrons' plasma energy is 3.05 eV (2.5 across c and 4.0 along c). The plasmon is given for light polarised along c, where the crystal conducts best. That polarisation's ε₁ first rises through zero at 0.89 eV, but with an ε₂ of 32 that is too damped to count as a plasmon. The lowest zero that is sharp, or has little loss, is the plasmon at 9.31 eV.", "For light polarised along c, the ε₂ of the transitions between bands is already over 1 at 0.3 eV, the lowest energy that is looked at, so no onset is given. A clear window, in which it stays under 1 just above the plasmon, is looked for only where the plasmon lies under 5 eV.", "At 633 nm, depending on the polarisation, it reflects 57% across c and 59% along c, a contrast of 3 points by the unrounded values.", "The absorption of a small sphere of it in water has no strong, clear peak between 0.5 and 5 eV, but rises to 74 μm² per μm³ by 5 eV. The sphere's plasmon needs ε₁ near −3.5 and a small ε₂.", "From 5.84 eV to 7.04 eV, ε₁ is negative for one polarisation and positive for another, and that is the widest of several such stretches. But to count as hyperbolic it has to be larger in size than ε₂ in both, and no such range is 0.05 eV wide. Within that stretch it comes nearest at 6.28 eV, where ε is −0.95 + 3.9i across c and 0.27 + 3.9i along c."]}, "run_times": {"this_property": ["r²SCAN single point with independent-particle optics (12 atoms, 320 k-points, 192 bands, k·p interpolation between the k-points): 2.9 min on 4 vCPUs (AMD EPYC)."]}}